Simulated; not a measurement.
{"series": "Permittivity and gap: a (101) superlattice of rutile TiO₂ and GeO₂, stress-free", "what_changes": "the number of planes of each", "about": "These values are gathered from the members' own records, and the series may have further members that aren't given here. A pair of members is compared in the methods that have both. The methods disagree on it if two put it in opposite orders, each by more than any stated margin, and it's otherwise too close to tell if one is within that margin. Signs are counted likewise. A percentage is null where the mean size is within the margin. Agreement between methods doesn't show that they're right.", "quantities": [{"quantity": "1000 over the mean static permittivity", "methods_and_checks": [{"for": ["TiO₂ alone"], "about": "DFT in VASP at 0 K, in small ordered cells, from structures that the learned potential PET-MAD proposed. Each functional has its own relaxations. A ferroelectric cell's permittivity is that of one frozen domain. So a dopant or strain that makes it more polar can lower it here, and yet raise it at room temperature, by bringing the Curie point nearer. No such permittivity has a check against measurements. Of the checks against measurements that bear on such cells, r²SCAN+rVV10 passed 1 and missed 2, as the members' records say. Undoped rutile TiO₂ is much too soft here. Its permittivity in r²SCAN+rVV10 is about 270 along a and 440 along c, against a measured 90 and 167 at room temperature, and 115 and 251 at 4 K (Samara and Peercy). So it probably turns polar too readily with strain or dopants. In PBEsol even the stress-free crystal distorts, by its vibration at (½, ½, ¼), which the real one doesn't."}, {"for": ["3 and 1", "2 and 1", "1 and 1", "2 and 2", "1 and 3"], "about": "DFT in VASP at 0 K, in small ordered cells, from structures that the learned potential PET-MAD proposed. Each functional has its own relaxations. A ferroelectric cell's permittivity is that of one frozen domain. So a dopant or strain that makes it more polar can lower it here, and yet raise it at room temperature, by bringing the Curie point nearer. No such permittivity has a check against measurements. Of the checks against measurements that bear on such cells, r²SCAN+rVV10 passed 1 and missed 2, as the members' records say. None was of a superlattice. Undoped rutile TiO₂ is much too soft here. Its permittivity in r²SCAN+rVV10 is about 270 along a and 440 along c, against a measured 90 and 167 at room temperature, and 115 and 251 at 4 K (Samara and Peercy). So it probably turns polar too readily with strain or dopants. In PBEsol even the stress-free crystal distorts, by its vibration at (½, ½, ¼), which the real one doesn't."}], "members": [{"member": "TiO₂ alone", "note": "Its own record lists a doubt.", "r²SCAN+rVV10": 3.1, "PBEsol": 2.1, "LDA": 4.1}, {"member": "3 and 1", "r²SCAN+rVV10": 12.0, "PBEsol": 7.0, "LDA": 14.0}, {"member": "2 and 1", "r²SCAN+rVV10": 24.8, "PBEsol": 25.1, "LDA": 25.7}, {"member": "1 and 1", "note": "Its own record lists a doubt.", "r²SCAN+rVV10": 9.3, "LDA": 6.5}, {"member": "2 and 2", "r²SCAN+rVV10": 32.1, "PBEsol": 32.1, "LDA": 33.2}, {"member": "1 and 3", "r²SCAN+rVV10": 18.2, "PBEsol": 5.7, "LDA": 12.9}]}, {"quantity": "the gap, in eV", "methods_and_checks": [{"for": ["TiO₂ alone"], "about": "DFT in VASP at 0 K, in small ordered cells, from structures that the learned potential PET-MAD proposed. Each functional has its own relaxations, but for the hybrids and any G₀W₀, which are on the r²SCAN+rVV10 structures. Of the checks against measurements that bear on such cells, HSE06 passed 1 and missed none, as the members' records say."}, {"for": ["3 and 1", "2 and 1", "1 and 1", "2 and 2", "1 and 3"], "about": "DFT in VASP at 0 K, in small ordered cells, from structures that the learned potential PET-MAD proposed. Each functional has its own relaxations, but for the hybrids and any G₀W₀, which are on the r²SCAN+rVV10 structures. Of the checks against measurements that bear on such cells, HSE06 passed 1 and missed none, as the members' records say. None was of a superlattice."}], "members": [{"member": "TiO₂ alone", "note": "Its own record lists a doubt.", "r²SCAN+rVV10": 2.21, "PBEsol": 1.87, "LDA": 1.84, "HSE06": 3.4, "dielectric-dependent hybrid": 3.0, "G₀W₀": 3.56}, {"member": "3 and 1", "r²SCAN+rVV10": 2.32, "PBEsol": 1.94, "LDA": 1.91, "HSE06": 3.55, "dielectric-dependent hybrid": 3.3}, {"member": "2 and 1", "r²SCAN+rVV10": 2.38, "PBEsol": 1.97, "LDA": 1.92, "HSE06": 3.65, "dielectric-dependent hybrid": 3.49}, {"member": "1 and 1", "note": "Its own record lists a doubt.", "r²SCAN+rVV10": 1.94, "PBEsol": 1.48, "LDA": 1.44, "HSE06": 3.25, "dielectric-dependent hybrid": 3.12}, {"member": "2 and 2", "r²SCAN+rVV10": 2.47, "PBEsol": 2.06, "LDA": 2.01, "HSE06": 3.79, "dielectric-dependent hybrid": 3.75}, {"member": "1 and 3", "r²SCAN+rVV10": 2.21, "LDA": 1.75, "HSE06": 3.51, "dielectric-dependent hybrid": 3.65}]}, {"quantity": "1000 over the static permittivity normal to the layers", "methods_and_checks": ["DFT in VASP at 0 K, in small ordered cells, from structures that the learned potential PET-MAD proposed. Each functional has its own relaxations. A ferroelectric cell's permittivity is that of one frozen domain. So a dopant or strain that makes it more polar can lower it here, and yet raise it at room temperature, by bringing the Curie point nearer. No such permittivity has a check against measurements. Of the checks against measurements that bear on such cells, r²SCAN+rVV10 passed 1 and missed 2, as the members' records say. None was of a superlattice. Undoped rutile TiO₂ is much too soft here. Its permittivity in r²SCAN+rVV10 is about 270 along a and 440 along c, against a measured 90 and 167 at room temperature, and 115 and 251 at 4 K (Samara and Peercy). So it probably turns polar too readily with strain or dopants. In PBEsol even the stress-free crystal distorts, by its vibration at (½, ½, ¼), which the real one doesn't."], "members": [{"member": "3 and 1", "r²SCAN+rVV10": 19.0, "PBEsol": 16.3, "LDA": 19.5}, {"member": "2 and 1", "r²SCAN+rVV10": 28.2, "PBEsol": 26.6, "LDA": 28.8}, {"member": "1 and 1", "note": "Its own record lists a doubt.", "r²SCAN+rVV10": 24.7, "PBEsol": 9.0, "LDA": 20.8}, {"member": "2 and 2", "r²SCAN+rVV10": 42.4, "PBEsol": 39.6, "LDA": 42.7}, {"member": "1 and 3", "r²SCAN+rVV10": 56.3, "PBEsol": 43.1, "LDA": 53.2}], "agreement": {"margin": 0.5, "all methods": {"on_each_member's_sign": {"agree": 5, "disagree": 0}, "on_each_pair's_order": {"agree": 9, "disagree": 1}}, "PBEsol against r²SCAN+rVV10": {"on_each_member's_sign": {"agree": 5, "disagree": 0}, "on_each_pair's_order": {"agree": 9, "disagree": 1}, "mean_difference": -7.2, "mean_absolute_difference_as_percent_of_the_mean_size": 21.1, "mean_absolute_difference_in_changes_between_members_as_percent_of_their_mean_size": 41.9}, "LDA against r²SCAN+rVV10": {"on_each_member's_sign": {"agree": 5, "disagree": 0}, "on_each_pair's_order": {"agree": 10, "disagree": 0}, "mean_difference": -1.12, "mean_absolute_difference_as_percent_of_the_mean_size": 4.9, "mean_absolute_difference_in_changes_between_members_as_percent_of_their_mean_size": 13.7}}}, {"quantity": "the permittivity between fields of ±1 MV/cm normal to the layers", "methods_and_checks": ["DFT in VASP at 0 K, in small ordered cells, from structures that the learned potential PET-MAD proposed. Each functional has its own relaxations. Of the checks against measurements that bear on such cells, r²SCAN+rVV10 passed none and missed 1, as the members' records say. None was of a superlattice."], "members": [{"member": "3 and 1", "r²SCAN+rVV10": 52.1, "PBEsol": 60.7, "LDA": 51.0}, {"member": "2 and 1", "r²SCAN+rVV10": 35.2, "PBEsol": 37.5, "LDA": 34.8}, {"member": "1 and 1", "note": "Its own record lists a doubt.", "r²SCAN+rVV10": 39.8, "PBEsol": 64.4, "LDA": 46.5}, {"member": "2 and 2", "r²SCAN+rVV10": 23.5, "PBEsol": 25.2, "LDA": 23.4}, {"member": "1 and 3", "r²SCAN+rVV10": 17.8, "PBEsol": 22.3, "LDA": 18.7}], "agreement": {"margin": 1.5, "all methods": {"on_each_member's_sign": {"agree": 5, "disagree": 0}, "on_each_pair's_order": {"agree": 9, "disagree": 1}}, "PBEsol against r²SCAN+rVV10": {"on_each_member's_sign": {"agree": 5, "disagree": 0}, "on_each_pair's_order": {"agree": 9, "disagree": 1}, "mean_difference": 8.34, "mean_absolute_difference_as_percent_of_the_mean_size": 24.8, "mean_absolute_difference_in_changes_between_members_as_percent_of_their_mean_size": 61.4}, "LDA against r²SCAN+rVV10": {"on_each_member's_sign": {"agree": 5, "disagree": 0}, "on_each_pair's_order": {"agree": 10, "disagree": 0}, "mean_difference": 1.2, "mean_absolute_difference_as_percent_of_the_mean_size": 5.5, "mean_absolute_difference_in_changes_between_members_as_percent_of_their_mean_size": 19.9}}}]}